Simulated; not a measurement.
{"formula": "GdRh", "space_group": "Pm-3m", "property": "the elastic constants, and the bulk, shear and Young's moduli, in HSE06+D3", "method": {"name": "small strains in HSE06, starting from the crystal as relaxed in HSE06+D3", "program": "dft", "run_in": "HSE06+D3", "in_general": "The crystal is relaxed in HSE06, with D3 dispersion if its ground state is in HSE06+D3 or has layers, chains or molecules, and strained slightly along each independent direction, in its magnetic order. Each cell's atoms are relaxed on a coarse k-mesh, and r²SCAN's change of stress on a fine one corrects for that, except in magnetic, correlated or nearly gapless insulators. The moduli are Hill's means at 0 K. The DFT code relaxes the crystal and each strained cell's atoms, and gives the stresses. Our own scripts combine them and fit the constants."}, "caution": "Some of these results are doubtful; see the notes after them.", "structure": {"cell": {"a": 3.386}, "sites": [["Gd", "1a", 0, 0, 0], ["Rh", "1b", 0.5, 0.5, 0.5]], "relaxed_in": "HSE06+D3", "starting_structure": "a measured one from the Crystallography Open Database"}, "values": {"bulk_modulus_in_HSE06+D3_in_GPa": 122, "shear_modulus_in_HSE06+D3_in_GPa": 37, "Young's_modulus_in_HSE06+D3_in_GPa": 100}, "notes_on_the_results": {"notes": ["The DFT code strained the relaxed crystal in HSE06+D3. Its largest moment is 7.10 μB. Its stresses are corrected for a coarse k-mesh by runs of r²SCAN+rVV10. r²SCAN has next to no gap there, so that correction is rough. HSE06 is poor for d metals. In a magnetic alloy or element, HSE06+D3 has several states of the d orbitals, and one of lower symmetry may lie below this one. In our tests in HSE06 one did in four of eight such metals, by 0.04 to 0.21 eV per atom.", "Elastic constants in GPa (atoms relaxed under strains of about 2%): C₁₁ = 161, C₁₂ = 102, C₄₄ = 42.4.", "A polycrystal, by Hill's mean: bulk modulus 122 GPa, shear modulus 36.8 GPa, Young's modulus 100 GPa, Poisson's ratio 0.36.", "With 1,458 k-points on the coarse mesh in place of 1,024, the bulk and shear moduli are 121 and 36.6 GPa, and single strains' stiffnesses move by up to 2%.", "Held at the hybrid's lattice and not its own, and with its atoms relaxed, r²SCAN+rVV10 gives a bulk modulus of 134 GPa and a shear modulus of 33.8 GPa."], "on_the_method": {"caveats": ["The DFT code strained the relaxed crystal in HSE06+D3. Its largest moment is 7.10 μB. Its stresses are corrected for a coarse k-mesh by runs of r²SCAN+rVV10.", "With 1,458 k-points on the coarse mesh in place of 1,024, the bulk and shear moduli are 121 and 36.6 GPa, and single strains' stiffnesses move by up to 2%.", "r²SCAN has next to no gap there, so that correction is rough. HSE06 is poor for d metals. In a magnetic alloy or element, HSE06+D3 has several states of the d orbitals, and one of lower symmetry may lie below this one. In our tests in HSE06 one did in four of eight such metals, by 0.04 to 0.21 eV per atom."]}}, "run_times": {"this_calculation": ["r²SCAN+rVV10 relaxation in a fixed cell for the elastic constants, 3 runs (2 atoms, 24×24×24 k-mesh, spin-polarised, 1 step): 11 to 46 s each on 16 vCPUs (AMD EPYC), summing to 1.7 min.", "HSE06+D3 relaxation in a fixed cell for the elastic constants, 3 runs (2 atoms, 1,024 k-points, spin-polarised, 1 step): 42 s to 1.8 min each on 16 vCPUs, summing to 3.9 min.", "r²SCAN+rVV10 single point for the elastic constants, 6 runs (2 atoms, spin-polarised): from 9 s (1,024 k-points) to 42 s (24×24×24 k-mesh) on 4 vCPUs (Intel Xeon), summing to 2.5 min.", "r²SCAN+rVV10 single point for the elastic constants, 2 runs (2 atoms, 24×24×24 k-mesh, spin-polarised): 55 to 85 s each on 16 vCPUs (Intel Xeon).", "HSE06+D3 single point for the elastic constants, 2 runs (2 atoms, 1,458 k-points, spin-polarised): 2.1 to 4.4 min each on 16 vCPUs.", "Together these used 4.0 vCPU-hours."]}}